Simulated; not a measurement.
{"series": "Wet etching of SiH–Si at a corner of a ten-atom cage cut from silicon and capped with H, as on a (111) face, with 3 further water molecules", "what_changes": "the etchant", "about": "These values are gathered from the members' own records, and the series may have further members that aren't given here. A pair of members is compared in the methods that have both. The methods disagree on it if two put it in opposite orders, each by more than any stated margin, and it's otherwise too close to tell if one is within that margin. Signs are counted likewise. A percentage is null where the mean size is within the margin. Agreement between methods doesn't show that they're right.", "quantities": [{"quantity": "the free-energy barrier at 25 °C, in kJ/mol, as the largest rise from the separate reactants, their complex or an intermediate", "methods_and_checks": ["Each cluster is a free molecule, whose name gives the bond that breaks after a dash, or as atoms 1 and 2 of its SMILES, and one step's rate isn't a film's etch rate. The functionals' values are def2-TZVPD single points by PySCF 2.15.1, in SMD water unless another continuum is named, on B3LYP-D4's structures, which a learned potential proposed, and with B3LYP-D4's vibrations. Any CCSD(T) is Psi4 1.11's DLPNO, with MP2's correction to the basis limit and ωB97M-V's solvation. The separate reactants are the cluster alone, and the etchant with its waters, each at 1 mol/L but for water, which is pure. Every method's barrier is along the path whose top is the lowest found by ωB97M-V, though it may start from a minimum beside that path, and every method's highest free energy is on that same path, which needn't be the lowest by the other methods. These calculations missed their check against measurements. ωB97M-V's barriers are 13 kJ/mol (17%) off on average for molecules in water, and order 49 of 53 clearly different pairs rightly, but its differences are about as far off as the measured ones are large. Against films' etch rates it's 27 kJ/mol (30%) off for Si, Ge and their compounds, and 44 (54%) too low for metals' oxides. It orders only 24 of 35 clear pairs of films rightly, and wrongly makes nitride faster than silica in dilute HF, and Ge slower than Si in H₂O₂.", {"for": ["OH⁻", "H₃O⁺ (hydrolysis)", "water, helped by H₃PO₄", "OH⁻ with N(CH₃)₄⁺"], "about": "Water's own path also runs in such a bath, so a barrier above water's doesn't mean that this etchant slows the step."}, {"for": ["H₃O⁺ (hydrolysis)"], "about": "H₃O⁺ has to stay beside the bond, and one of its own few waters attacks, so its barrier is probably higher than in a bath. "}, {"for": ["HF with H₃O⁺", "HF₂⁻ with NH₄⁺", "OH⁻ with N(CH₃)₄⁺", "H₂O₂ with HF, as an oxidant", "H₂O₂ with F⁻, as an oxidant", "H₂O₂ with NH₃, as an oxidant", "H₂O₂ with HCl, as an oxidant", "peracetic acid with HF, as an oxidant", "H₂SO₅, as an oxidant"], "about": "The etchant's parts start together, and the cost of bringing them together from a dilute bath is left out."}, {"for": ["H₂O₂, as an oxidant", "HO₂⁻, as an oxidant", "peracetic acid, as an oxidant", "H₂O₂ with HF, as an oxidant", "H₂O₂ with F⁻, as an oxidant", "H₂O₂ with NH₃, as an oxidant", "H₂O₂ with HCl, as an oxidant", "peracetic acid with HF, as an oxidant", "H₂SO₅, as an oxidant"], "about": "In our oxidations by peroxides, ωB97M-V is on average 14 kJ/mol (about 12% of the barrier) above CCSD(T) at 100 highest saddles whose O–O is over 1.7 Å, by up to 49, but on average level with it at 292 shorter ones. So a barrier with a long O–O is probably too high, and its choice between two mechanisms with unlike O–O lengths is unreliable."}, {"for": ["H₂O₂, as an oxidant", "HO₂⁻, as an oxidant", "peracetic acid, as an oxidant", "H₂O₂ with HF, as an oxidant", "H₂O₂ with F⁻, as an oxidant", "H₂O₂ with NH₃, as an oxidant", "H₂O₂ with HCl, as an oxidant", "peracetic acid with HF, as an oxidant", "H₂SO₅, as an oxidant", "ClO⁻, as an oxidant"], "about": "The products' complex is the lowest oxidised form that was found, which may lie further steps beyond the last saddle."}, {"for": ["ClO⁻, as an oxidant"], "about": "The search sought only the transfer of the oxidant's O, and not of its Cl, which may be much faster."}], "members": [{"member": "water", "note": "Associative.", "ωB97M-V": 139.7, "PBE0-D3(BJ)": 131.2, "r²SCAN-D4": 127.1, "LC-ωPBE-D3(BJ)": 151.5, "ωB97M-V in C-PCM": 151.5}, {"member": "OH⁻", "note": "Associative.", "ωB97M-V": 56.9, "PBE0-D3(BJ)": 60.0, "r²SCAN-D4": 55.9, "LC-ωPBE-D3(BJ)": 76.2, "ωB97M-V in C-PCM": 54.5}, {"member": "H₃O⁺ (hydrolysis)", "note": "Direct.", "PBE0-D3(BJ)": 195.3, "r²SCAN-D4": 190.9, "LC-ωPBE-D3(BJ)": 205.1, "ωB97M-V in C-PCM": 204.3}, {"member": "HF", "note": "Associative. Its record lists a doubt.", "ωB97M-V": 124.5, "PBE0-D3(BJ)": 133.2, "r²SCAN-D4": 129.3, "LC-ωPBE-D3(BJ)": 144.5, "ωB97M-V in C-PCM": 138.3}, {"member": "F⁻", "note": "Associative.", "ωB97M-V": 103.5, "PBE0-D3(BJ)": 116.5, "r²SCAN-D4": 110.3, "LC-ωPBE-D3(BJ)": 132.9, "ωB97M-V in C-PCM": 99.4}, {"member": "HF₂⁻", "note": "Associative. Its record lists a doubt.", "ωB97M-V": 122.6, "PBE0-D3(BJ)": 134.8, "r²SCAN-D4": 125.6, "LC-ωPBE-D3(BJ)": 148.0, "ωB97M-V in C-PCM": 122.8}, {"member": "HF with H₃O⁺", "note": "Direct. Its zero leaves out the coming together of HF and H₃O⁺ from a dilute bath, whose free energy is +21 kJ/mol by ωB97M-V at 1 mol/L, from three waters round each.", "ωB97M-V": 153.7, "PBE0-D3(BJ)": 161.5, "r²SCAN-D4": 158.4, "LC-ωPBE-D3(BJ)": 173.0, "ωB97M-V in C-PCM": 175.8}, {"member": "HF₂⁻ with NH₄⁺", "note": "Associative. Its zero leaves out the coming together of HF₂⁻ and NH₄⁺ from a dilute bath, whose free energy is +11 kJ/mol by ωB97M-V at 1 mol/L, from three waters round each. Its record lists a doubt.", "ωB97M-V": 115.4, "PBE0-D3(BJ)": 125.2, "r²SCAN-D4": 122.1, "LC-ωPBE-D3(BJ)": 140.8, "ωB97M-V in C-PCM": 126.8}, {"member": "water, helped by H₃PO₄", "note": "Associative.", "ωB97M-V": 158.6}, {"member": "OH⁻ with N(CH₃)₄⁺", "note": "Associative. Its zero leaves out the coming together of C₄H₁₂N⁺ and OH⁻ from a dilute bath, whose free energy is +6 kJ/mol by ωB97M-V at 1 mol/L, from three waters round each.", "ωB97M-V": 49.8, "PBE0-D3(BJ)": 52.3, "r²SCAN-D4": 52.8, "LC-ωPBE-D3(BJ)": 64.2, "ωB97M-V in C-PCM": 44.9}, {"member": "H₂O₂, as an oxidant", "note": "Oxidation in one step.", "ωB97M-V": 120.9, "PBE0-D3(BJ)": 118.7, "r²SCAN-D4": 95.1, "LC-ωPBE-D3(BJ)": 139.3, "ωB97M-V in C-PCM": 130.4}, {"member": "HO₂⁻, as an oxidant", "note": "Oxidation in several steps.", "ωB97M-V": 58.7, "PBE0-D3(BJ)": 53.3, "r²SCAN-D4": 45.7, "LC-ωPBE-D3(BJ)": 87.0, "ωB97M-V in C-PCM": 53.7}, {"member": "peracetic acid, as an oxidant", "note": "Oxidation in one step.", "ωB97M-V": 121.4, "PBE0-D3(BJ)": 106.0, "r²SCAN-D4": 77.2, "LC-ωPBE-D3(BJ)": 142.5, "ωB97M-V in C-PCM": 140.1}, {"member": "H₂O₂ with HF, as an oxidant", "note": "Oxidation in one step. Its zero leaves out the coming together of HF and H₂O₂ from a dilute bath, whose free energy is +10 kJ/mol by ωB97M-V at 1 mol/L, from three waters round each.", "ωB97M-V": 133.1, "PBE0-D3(BJ)": 117.0, "r²SCAN-D4": 84.3, "ωB97M-V in C-PCM": 146.5}, {"member": "H₂O₂ with F⁻, as an oxidant", "note": "Oxidation in several steps. Its zero leaves out the coming together of F⁻ and H₂O₂ from a dilute bath, whose free energy is −6 kJ/mol by ωB97M-V at 1 mol/L, from three waters round each.", "ωB97M-V": 119.9, "PBE0-D3(BJ)": 109.3, "LC-ωPBE-D3(BJ)": 150.6, "ωB97M-V in C-PCM": 110.6}, {"member": "H₂O₂ with NH₃, as an oxidant", "note": "Oxidation in several steps. Its zero leaves out the coming together of NH₃ and H₂O₂ from a dilute bath, whose free energy is +3 kJ/mol by ωB97M-V at 1 mol/L, from three waters round each.", "ωB97M-V": 74.8, "PBE0-D3(BJ)": 67.9, "r²SCAN-D4": 57.2, "LC-ωPBE-D3(BJ)": 95.8, "ωB97M-V in C-PCM": 80.5}, {"member": "H₂O₂ with HCl, as an oxidant", "note": "Oxidation in one step. Its zero leaves out the coming together of Cl⁻, H₃O⁺ and H₂O₂ from a dilute bath, whose free energy is +42 kJ/mol by ωB97M-V at 1 mol/L, from three waters round each. Its record lists a doubt.", "ωB97M-V": 131.4, "PBE0-D3(BJ)": 128.3, "r²SCAN-D4": 103.8, "LC-ωPBE-D3(BJ)": 149.9, "ωB97M-V in C-PCM": 141.5}, {"member": "peracetic acid with HF, as an oxidant", "note": "Oxidation in several steps. Its zero leaves out the coming together of C₂H₄O₃ and HF from a dilute bath, whose free energy is +7 kJ/mol by ωB97M-V at 1 mol/L, from three waters round each.", "ωB97M-V": 117.5, "PBE0-D3(BJ)": 106.2, "LC-ωPBE-D3(BJ)": 134.1, "ωB97M-V in C-PCM": 134.5}, {"member": "H₂SO₅, as an oxidant", "note": "Oxidation in one step. Its zero leaves out the coming together of HSO₅⁻ and H₃O⁺ from a dilute bath, whose free energy is +20 kJ/mol by ωB97M-V at 1 mol/L, from three waters round each.", "ωB97M-V": 141.9, "PBE0-D3(BJ)": 124.9, "r²SCAN-D4": 96.0, "LC-ωPBE-D3(BJ)": 159.9, "ωB97M-V in C-PCM": 160.7}, {"member": "ClO⁻, as an oxidant", "note": "Oxidation in several steps.", "ωB97M-V": 61.1, "PBE0-D3(BJ)": 52.6, "r²SCAN-D4": 43.1, "LC-ωPBE-D3(BJ)": 89.7, "ωB97M-V in C-PCM": 58.2}]}, {"quantity": "the path's highest free energy above the separate reactants at 25 °C, in kJ/mol", "methods_and_checks": ["Each cluster is a free molecule, whose name gives the bond that breaks after a dash, or as atoms 1 and 2 of its SMILES, and one step's rate isn't a film's etch rate. The functionals' values are def2-TZVPD single points by PySCF 2.15.1, in SMD water unless another continuum is named, on B3LYP-D4's structures, which a learned potential proposed, and with B3LYP-D4's vibrations. Any CCSD(T) is Psi4 1.11's DLPNO, with MP2's correction to the basis limit and ωB97M-V's solvation. The separate reactants are the cluster alone, and the etchant with its waters, each at 1 mol/L but for water, which is pure. Every method's barrier is along the path whose top is the lowest found by ωB97M-V, though it may start from a minimum beside that path, and every method's highest free energy is on that same path, which needn't be the lowest by the other methods. These calculations missed their check against measurements. ωB97M-V's barriers are 13 kJ/mol (17%) off on average for molecules in water, and order 49 of 53 clearly different pairs rightly, but its differences are about as far off as the measured ones are large. Against films' etch rates it's 27 kJ/mol (30%) off for Si, Ge and their compounds, and 44 (54%) too low for metals' oxides. It orders only 24 of 35 clear pairs of films rightly, and wrongly makes nitride faster than silica in dilute HF, and Ge slower than Si in H₂O₂.", {"for": ["OH⁻", "H₃O⁺ (hydrolysis)", "water, helped by H₃PO₄", "OH⁻ with N(CH₃)₄⁺"], "about": "Water's own path also runs in such a bath, so a barrier above water's doesn't mean that this etchant slows the step."}, {"for": ["H₃O⁺ (hydrolysis)"], "about": "H₃O⁺ has to stay beside the bond, and one of its own few waters attacks, so its barrier is probably higher than in a bath. "}, {"for": ["HF with H₃O⁺", "HF₂⁻ with NH₄⁺", "OH⁻ with N(CH₃)₄⁺", "H₂O₂ with HF, as an oxidant", "H₂O₂ with F⁻, as an oxidant", "H₂O₂ with NH₃, as an oxidant", "H₂O₂ with HCl, as an oxidant", "peracetic acid with HF, as an oxidant", "H₂SO₅, as an oxidant"], "about": "The etchant's parts start together, and the cost of bringing them together from a dilute bath is left out."}, {"for": ["H₂O₂, as an oxidant", "HO₂⁻, as an oxidant", "peracetic acid, as an oxidant", "H₂O₂ with HF, as an oxidant", "H₂O₂ with F⁻, as an oxidant", "H₂O₂ with NH₃, as an oxidant", "H₂O₂ with HCl, as an oxidant", "peracetic acid with HF, as an oxidant", "H₂SO₅, as an oxidant"], "about": "In our oxidations by peroxides, ωB97M-V is on average 14 kJ/mol (about 12% of the barrier) above CCSD(T) at 100 highest saddles whose O–O is over 1.7 Å, by up to 49, but on average level with it at 292 shorter ones. So a barrier with a long O–O is probably too high, and its choice between two mechanisms with unlike O–O lengths is unreliable."}, {"for": ["H₂O₂, as an oxidant", "HO₂⁻, as an oxidant", "peracetic acid, as an oxidant", "H₂O₂ with HF, as an oxidant", "H₂O₂ with F⁻, as an oxidant", "H₂O₂ with NH₃, as an oxidant", "H₂O₂ with HCl, as an oxidant", "peracetic acid with HF, as an oxidant", "H₂SO₅, as an oxidant", "ClO⁻, as an oxidant"], "about": "The products' complex is the lowest oxidised form that was found, which may lie further steps beyond the last saddle."}, {"for": ["ClO⁻, as an oxidant"], "about": "The search sought only the transfer of the oxidant's O, and not of its Cl, which may be much faster."}], "members": [{"member": "water", "ωB97M-V": 139.7, "PBE0-D3(BJ)": 131.2, "r²SCAN-D4": 127.1, "LC-ωPBE-D3(BJ)": 151.5, "ωB97M-V in C-PCM": 151.5}, {"member": "OH⁻", "ωB97M-V": 56.9, "PBE0-D3(BJ)": 60.0, "r²SCAN-D4": 55.9, "LC-ωPBE-D3(BJ)": 76.2, "ωB97M-V in C-PCM": 54.5}, {"member": "H₃O⁺ (hydrolysis)", "PBE0-D3(BJ)": 195.3, "r²SCAN-D4": 190.9, "LC-ωPBE-D3(BJ)": 205.1, "ωB97M-V in C-PCM": 204.3}, {"member": "HF", "ωB97M-V": 124.5, "PBE0-D3(BJ)": 133.2, "r²SCAN-D4": 129.3, "LC-ωPBE-D3(BJ)": 144.5, "ωB97M-V in C-PCM": 138.3}, {"member": "F⁻", "ωB97M-V": 103.5, "PBE0-D3(BJ)": 116.5, "r²SCAN-D4": 110.3, "LC-ωPBE-D3(BJ)": 132.9, "ωB97M-V in C-PCM": 99.4}, {"member": "HF₂⁻", "ωB97M-V": 122.6, "PBE0-D3(BJ)": 134.8, "r²SCAN-D4": 125.6, "LC-ωPBE-D3(BJ)": 148.0, "ωB97M-V in C-PCM": 122.8}, {"member": "HF with H₃O⁺", "ωB97M-V": 153.7, "PBE0-D3(BJ)": 161.5, "r²SCAN-D4": 158.4, "LC-ωPBE-D3(BJ)": 173.0, "ωB97M-V in C-PCM": 175.8}, {"member": "HF₂⁻ with NH₄⁺", "ωB97M-V": 115.4, "PBE0-D3(BJ)": 125.2, "r²SCAN-D4": 122.1, "LC-ωPBE-D3(BJ)": 140.8, "ωB97M-V in C-PCM": 126.8}, {"member": "water, helped by H₃PO₄", "ωB97M-V": 158.6}, {"member": "OH⁻ with N(CH₃)₄⁺", "ωB97M-V": 49.8, "PBE0-D3(BJ)": 52.3, "r²SCAN-D4": 52.8, "LC-ωPBE-D3(BJ)": 64.2, "ωB97M-V in C-PCM": 44.9}, {"member": "H₂O₂, as an oxidant", "ωB97M-V": 120.9, "PBE0-D3(BJ)": 118.7, "r²SCAN-D4": 95.1, "LC-ωPBE-D3(BJ)": 139.3, "ωB97M-V in C-PCM": 130.4}, {"member": "HO₂⁻, as an oxidant", "ωB97M-V": 58.7, "PBE0-D3(BJ)": 53.3, "r²SCAN-D4": 45.7, "LC-ωPBE-D3(BJ)": 87.0, "ωB97M-V in C-PCM": 53.7}, {"member": "peracetic acid, as an oxidant", "ωB97M-V": 121.4, "PBE0-D3(BJ)": 106.0, "r²SCAN-D4": 77.2, "LC-ωPBE-D3(BJ)": 142.5, "ωB97M-V in C-PCM": 140.1}, {"member": "H₂O₂ with HF, as an oxidant", "ωB97M-V": 133.1, "PBE0-D3(BJ)": 117.0, "r²SCAN-D4": 84.3, "ωB97M-V in C-PCM": 146.5}, {"member": "H₂O₂ with F⁻, as an oxidant", "ωB97M-V": 119.9, "PBE0-D3(BJ)": 109.3, "LC-ωPBE-D3(BJ)": 150.6, "ωB97M-V in C-PCM": 110.6}, {"member": "H₂O₂ with NH₃, as an oxidant", "ωB97M-V": 74.8, "PBE0-D3(BJ)": 67.9, "r²SCAN-D4": 57.2, "LC-ωPBE-D3(BJ)": 95.8, "ωB97M-V in C-PCM": 80.5}, {"member": "H₂O₂ with HCl, as an oxidant", "ωB97M-V": 131.4, "PBE0-D3(BJ)": 128.3, "r²SCAN-D4": 103.8, "LC-ωPBE-D3(BJ)": 149.9, "ωB97M-V in C-PCM": 141.5}, {"member": "peracetic acid with HF, as an oxidant", "ωB97M-V": 117.5, "PBE0-D3(BJ)": 106.2, "LC-ωPBE-D3(BJ)": 134.1, "ωB97M-V in C-PCM": 134.5}, {"member": "H₂SO₅, as an oxidant", "ωB97M-V": 141.9, "PBE0-D3(BJ)": 124.9, "r²SCAN-D4": 96.0, "LC-ωPBE-D3(BJ)": 159.9, "ωB97M-V in C-PCM": 160.7}, {"member": "ClO⁻, as an oxidant", "ωB97M-V": 61.1, "PBE0-D3(BJ)": 52.6, "r²SCAN-D4": 43.1, "LC-ωPBE-D3(BJ)": 89.7, "ωB97M-V in C-PCM": 58.2}]}, {"quantity": "the free energy of the whole reaction with the neutral reagent, between separate molecules with no explicit water at 25 °C, in kJ/mol", "methods_and_checks": ["Each cluster is a free molecule, whose name gives the bond that breaks after a dash, or as atoms 1 and 2 of its SMILES, and one step's rate isn't a film's etch rate. The functionals' values are def2-TZVPD single points by PySCF 2.15.1, in SMD water unless another continuum is named, on B3LYP-D4's structures, which a learned potential proposed, and with B3LYP-D4's vibrations. Any CCSD(T) is Psi4 1.11's DLPNO, with MP2's correction to the basis limit and ωB97M-V's solvation. The separate reactants are the cluster alone, and the etchant with its waters, each at 1 mol/L but for water, which is pure.", "Against eight measured equilibria, ωB97M-V's net reactions are 28 kJ/mol (109%) too favourable for the four in which HF replaces a borate's OH, and 6 (47%) off on average for the rest.", {"for": ["HF"], "about": "Against the NBS tables (Wagman et al., J. Phys. Chem. Ref. Data 11, Suppl. 2, 1982), ωB97M-V in SMD hydrates a lone HF 14 kJ/mol (43%) too weakly, and a water 4 kJ/mol (16%) too strongly, which by itself makes the side with HF too high."}], "members": [{"member": "water", "ωB97M-V": -21.1, "PBE0-D3(BJ)": -3.4, "r²SCAN-D4": -17.6, "LC-ωPBE-D3(BJ)": -3.9, "CCSD(T)": -12.3, "ωB97M-V in C-PCM": -22.0}, {"member": "HF", "ωB97M-V": -56.3, "PBE0-D3(BJ)": -34.9, "r²SCAN-D4": -51.8, "LC-ωPBE-D3(BJ)": -38.6, "CCSD(T)": -46.2, "ωB97M-V in C-PCM": -55.8}, {"member": "H₂O₂, as an oxidant", "ωB97M-V": -463.4, "PBE0-D3(BJ)": -438.4, "r²SCAN-D4": -453.0, "LC-ωPBE-D3(BJ)": -452.1, "CCSD(T)": -468.3, "ωB97M-V in C-PCM": -465.5}, {"member": "peracetic acid, as an oxidant", "ωB97M-V": -466.8, "PBE0-D3(BJ)": -439.4, "r²SCAN-D4": -446.8, "LC-ωPBE-D3(BJ)": -456.5, "CCSD(T)": -468.9, "ωB97M-V in C-PCM": -466.9}, {"member": "H₂SO₅, as an oxidant", "ωB97M-V": -485.6, "PBE0-D3(BJ)": -460.4, "r²SCAN-D4": -467.6, "LC-ωPBE-D3(BJ)": -477.9, "CCSD(T)": -488.1, "ωB97M-V in C-PCM": -486.8}], "agreement": {"margin": 4.0, "all methods": {"on_each_member's_sign": {"agree": 4, "disagree": 0, "too_close_to_tell": 1}, "on_each_pair's_order": {"agree": 9, "disagree": 1}}, "PBE0-D3(BJ) against ωB97M-V": {"on_each_member's_sign": {"agree": 4, "disagree": 0, "too_close_to_tell": 1}, "on_each_pair's_order": {"agree": 9, "disagree": 0, "too_close_to_tell": 1}, "mean_difference": 23.3, "mean_absolute_difference_as_percent_of_the_mean_size": 7.8, "mean_absolute_difference_in_changes_between_members_as_percent_of_their_mean_size": 1.7}, "r²SCAN-D4 against ωB97M-V": {"on_each_member's_sign": {"agree": 5, "disagree": 0}, "on_each_pair's_order": {"agree": 9, "disagree": 0, "too_close_to_tell": 1}, "mean_difference": 11.3, "mean_absolute_difference_as_percent_of_the_mean_size": 3.8, "mean_absolute_difference_in_changes_between_members_as_percent_of_their_mean_size": 3.5}, "LC-ωPBE-D3(BJ) against ωB97M-V": {"on_each_member's_sign": {"agree": 4, "disagree": 0, "too_close_to_tell": 1}, "on_each_pair's_order": {"agree": 9, "disagree": 0, "too_close_to_tell": 1}, "mean_difference": 12.8, "mean_absolute_difference_as_percent_of_the_mean_size": 4.3, "mean_absolute_difference_in_changes_between_members_as_percent_of_their_mean_size": 2.0}, "CCSD(T) against ωB97M-V": {"on_each_member's_sign": {"agree": 5, "disagree": 0}, "on_each_pair's_order": {"agree": 9, "disagree": 0, "too_close_to_tell": 1}, "mean_difference": 1.88, "mean_absolute_difference_as_percent_of_the_mean_size": 1.9, "mean_absolute_difference_in_changes_between_members_as_percent_of_their_mean_size": 3.1}, "ωB97M-V in C-PCM against ωB97M-V": {"on_each_member's_sign": {"agree": 5, "disagree": 0}, "on_each_pair's_order": {"agree": 9, "disagree": 0, "too_close_to_tell": 1}, "mean_difference": -0.76, "mean_absolute_difference_as_percent_of_the_mean_size": 0.3, "mean_absolute_difference_in_changes_between_members_as_percent_of_their_mean_size": 0.5}}}]}